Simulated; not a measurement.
{"formula": "Co3Pt", "space_group": "I4/mmm", "property": "magnetic moments under pressure", "method": {"name": "r²SCAN, from cells of slightly less and more volume with the shape and atoms relaxed, at 0 K", "program": "dft", "known_error": "In our tests of r²SCAN on three strongly magnetic metals, the net moment's fall with pressure was within 12% of the measured one in two of them, but three times too small in YFe₂, and in 29 crystals whose d ln m/d ln V was 1 or more, another meta-GGA found no magnetic order in half, and typically differed by a factor of two in the rest."}, "notes": ["The values leave out spin–orbit coupling.", "The remaining notes are on the crystal's structure and ground state.", "r²SCAN puts the magnetic metals Cr, Fe and Co too low in energy beside many of their compounds, so one that has been made can seem unstable, most of all where that element is among its competing phases.", "r²SCAN can give a metal moments that are too large, or that the real one lacks, and can choose the wrong order."], "caution": "The crystal's structure or ground state is in some doubt; see the notes after the results.", "structure": {"cell": {"a": 3.66, "c": 7.257}, "sites": [["Co", "2a", 0, 0, 0], ["Co", "4d", 0, 0.5, 0.25], ["Pt", "2b", 0, 0, 0.5]], "relaxed_in": "r²SCAN", "starting_structure": "a calculated one from the Alexandria database"}, "values": {"log_moment_slope_with_log_volume": 0.42, "hydrostatic_bulk_modulus_GPa": 208}, "ground_state": {"method": "r²SCAN", "program": "dft", "energy_above_hull_meV_per_atom": 51, "magnetic_order": "ferromagnetic"}, "notes_on_the_results": {"notes": ["With 2% less and more volume (steps of 0.02 in ln V), and the shape and atoms relaxed, in the same magnetic order, the pressure changes by +4.32 and −4.00 GPa, which is a bulk modulus of 208 GPa. Each 1% of volume changes a by 0.37% and c by 0.26%.", "The integral of the spin density's size, which is 1.77 μB per atom, changes by −0.99% when squeezed and by +0.70% when stretched, so d ln m/d ln V is 0.42. The net moment changes by −0.074 and +0.047 μB per formula unit.", "The remaining notes are on the crystal's structure and ground state.", "The crystal lies 51 meV per atom above another structure of this formula, one from the Materials Project in space group P6_3/mmc."]}, "run_times": {"this_property": ["r²SCAN relaxation in a fixed cell, 7 runs (4 atoms, 4,500 k-points, spin-polarised, 1 step): 15 to 24 s each on 16 vCPUs (Intel Xeon), summing to 2.3 min."]}}